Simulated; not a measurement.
{"material": "amorphous SiO₂/largely crystalline HfO₂ with an oxide layer of 75% Pa and 25% B", "family": "dipole layers between amorphous silica and largely crystalline hafnia", "design": {"dopant": "B", "codopant": "Pa", "share": 75}, "added_cations_1e14_per_cm2": {"B": 1.81, "Pa": 5.44}, "method": "Learned potentials made this structure. NEP89 quenched the two films, and PET-MAD relaxed them, and then, with every mass set to 25 u, melted the middle of the stack at 5000 K, held it at 3200 K for 4.5 ps, cooled it to 1400 K in 9 ps and then to 100 K, and relaxed it. r²SCAN at 500 eV (PAW, Γ point, dipole correction) then relaxed it for up to 12 steps, towards 0.12 eV/Å. Atoms tagged 0 stayed where the potentials put them, and those tagged 2 moved as one body. The undoped stacks' and crystalline oxides' values were calculated beforehand in the DFT code, with the same PAW files. A threshold shift is the vacuum step of a blank, which is the same stack with a layer of HfO₂, less this stack's.", "check_against_measurements": "This method missed its check: for six elements, differences between mean shifts were 0.32 V off, where 0.25 was allowed and predicting no change gives 0.44. That supports a large change's direction, and not its size. The other quantities are unchecked. No measured shift was compared for B. No measured shift was compared for Pa.", "limits": "There is no silicon channel, gate metal or fixed charge, and the layer was put at the interface by hand. The potentials have no explicit long-range electrostatics. PET-MAD's energies favour large dipoles more than r²SCAN's do, so it probably exaggerates differences between layers. The slab's free faces can set its gap. The melt's height is fixed by an assumed volume for each oxide, which the added thickness mostly repeats.", "note": "This is one small glass. Its step scatters from glass to glass by 0.6 to 1.2 V, depending on the layer, so only the mean of many is a prediction. A state's shares are as the DFT code divides it among the atoms, and another division would give other shares.", "zero_of_the_shifts": "The blank only adds HfO₂ to HfO₂, which should shift nothing, yet its vacuum step lies 0.26 ± 0.05 V from that of the stack with no layer, for an unknown cause. So the zero of these shifts is unsure by about that much, and those from the blank were mostly more negative than the measured ones. This layer's mean shift is negative from the blank and positive from the stack with no layer, so the calculation doesn't show which way it moves a threshold.", "threshold_shift_of_all_cells_V": {"mean": -0.244, "standard_error": 0.064, "cells": 126, "mean_from_the_stack_with_no_layer": 0.022}, "r2SCAN": {"vacuum_step_hafnia_less_silica_eV": -0.712, "slab_gap_eV": 2.178, "highest_filled_state_shares": {"O": 0.95, "Si": 0.0, "Hf": 0.04, "Pa": 0.01, "B": 0.0}, "lowest_empty_state_shares": {"O": 0.11, "Si": 0.0, "Hf": 0.0, "Pa": 0.88, "B": 0.0}, "threshold_shift_V": -0.906, "largest_force_left_eV_per_angstrom": 0.071, "dopants": {"B": {"effective_coordination_number": 3.38, "oxygen_bond_angstrom": 1.406, "share_of_its_oxygens_on_Si": 0.0, "share_of_its_oxygens_on_Hf": 0.5}, "Pa": {"effective_coordination_number": 5.9, "oxygen_bond_angstrom": 2.197, "share_of_its_oxygens_on_Si": 0.45, "share_of_its_oxygens_on_Hf": 0.52}}, "Si_O_Si_bridges": 39, "oxygens_on_one_Si": 18, "O_O_bonds": 0}, "structure_from_the_learned_potentials": {"cell_angstrom": [10.5, 10.5, 30.0], "elements": "O O O O O O Si Si O Si Si O Si Si O O O Si O O O O O Si O Si O O O O O O Si O O Si Si Si O Si O O O O Si O O O Si O O Si Si Si O Si O O O Si O Si O O O Si O O O Si O O O Hf O Hf O O Hf O O O O O Hf Hf O O O O O O Hf O Hf O O O O Hf O O O O O O Hf Hf Hf Hf O O Hf O O O Hf Hf O O O Hf O O O Hf Hf Hf O Hf O O O Hf Hf O O Hf O O O O O Hf O O O Pa O Pa Pa O O O Pa O B O O Pa O O O O Pa O B O O O", "tags": "01001011010111000000111110000110010111011001010100001110001000111111111121122112221212221211211211112221111212112222212221212222212112111211211111111111111111111111111111", "positions_angstrom": [[6.141, 8.973, 7.564], [0.752, 3.616, 12.373], [9.391, 1.949, 9.324], [10.166, 5.298, 6.518], [0.592, 7.496, 10.019], [6.963, 2.756, 8.676], [8.362, 3.207, 9.517], [9.942, 10.386, 15.661], [1.742, 6.793, 5.746], [4.826, 8.767, 10.65], [8.683, 5.002, 7.124], [6.322, 2.029, 11.85], [6.186, 3.636, 12.218], [1.088, 10.164, 13.261], [5.403, 3.307, 6.719], [3.148, 7.397, 7.923], [1.824, 9.548, 8.247], [3.17, 6.574, 6.518], [3.683, 3.306, 8.696], [4.172, 9.455, 9.313], [2.196, 10.03, 14.451], [8.379, 10.13, 15.833], [8.386, 0.396, 11.37], [2.883, 3.884, 10.003], [5.499, 7.272, 10.408], [0.199, 6.823, 6.268], [8.494, 9.266, 6.84], [4.538, 7.1, 5.79], [6.724, 8.22, 5.269], [2.79, 2.694, 11.09], [2.47, 2.316, 13.822], [7.877, 6.436, 6.903], [0.592, 8.653, 8.834], [1.378, 4.424, 9.657], [10.077, 9.801, 9.317], [8.997, 0.408, 9.836], [2.376, 7.715, 12.418], [6.86, 0.459, 12.046], [7.638, 0.006, 9.078], [4.485, 4.5, 14.422], [7.268, 4.029, 13.355], [3.407, 5.007, 6.77], [8.854, 4.558, 8.697], [9.782, 5.905, 12.542], [5.357, 8.448, 6.207], [9.232, 5.633, 15.153], [4.016, 9.436, 6.549], [1.112, 8.74, 12.48], [8.147, 7.855, 6.058], [7.968, 3.675, 6.438], [6.979, 1.038, 6.731], [7.304, 10.127, 7.552], [9.968, 2.784, 16.334], [5.21, 5.678, 10.18], [5.072, 0.596, 18.837], [4.506, 4.257, 7.685], [0.11, 7.644, 7.67], [5.345, 5.358, 8.599], [5.85, 9.852, 11.32], [3.329, 9.028, 7.997], [9.567, 7.525, 5.29], [6.842, 2.643, 7.066], [6.246, 4.666, 10.936], [8.784, 3.848, 10.935], [3.7, 5.198, 10.529], [6.857, 10.23, 15.239], [4.752, 4.086, 12.879], [1.582, 5.472, 19.09], [2.896, 4.797, 14.649], [1.839, 2.346, 12.359], [3.54, 8.41, 11.561], [1.216, 0.854, 12.154], [10.366, 3.689, 24.73], [5.48, 7.523, 16.913], [1.704, 8.145, 18.71], [10.364, 10.38, 23.204], [5.115, 9.261, 22.917], [9.734, 6.651, 17.269], [5.17, 6.895, 20.611], [5.114, 6.539, 22.718], [5.115, 4.01, 22.908], [6.863, 3.69, 24.727], [3.291, 1.265, 16.732], [8.614, 9.265, 22.911], [5.207, 1.57, 20.625], [6.864, 5.128, 23.198], [10.367, 6.496, 24.669], [10.362, 1.246, 24.681], [10.153, 2.643, 20.614], [1.614, 9.26, 22.912], [3.378, 7.954, 20.69], [3.331, 5.431, 21.051], [1.614, 7.787, 24.301], [3.504, 0.146, 21.011], [3.287, 4.146, 19.33], [8.616, 4.015, 22.915], [5.082, 3.034, 19.157], [2.952, 7.446, 13.908], [10.353, 5.405, 21.063], [5.053, 2.058, 17.227], [5.122, 1.289, 22.72], [8.615, 6.542, 22.715], [3.362, 8.936, 24.731], [6.824, 0.296, 21.118], [10.353, 7.917, 20.61], [1.616, 0.229, 19.076], [2.621, 2.801, 15.779], [1.615, 2.541, 24.306], [8.481, 6.896, 20.663], [5.114, 7.789, 24.304], [0.276, 9.289, 16.542], [3.488, 3.778, 17.337], [10.367, 5.126, 23.198], [3.365, 6.493, 24.673], [1.619, 6.537, 22.715], [10.363, 8.937, 24.728], [3.364, 10.374, 23.203], [6.719, 4.344, 19.199], [6.864, 6.496, 24.672], [6.865, 8.938, 24.73], [8.616, 1.294, 22.72], [1.528, 1.586, 20.589], [1.616, 4.008, 22.911], [10.195, 10.343, 14.065], [3.366, 3.687, 24.728], [3.366, 5.126, 23.198], [8.614, 7.792, 24.3], [5.116, 2.542, 24.302], [3.367, 1.245, 24.673], [8.587, 1.225, 20.617], [1.611, 1.288, 22.723], [8.748, 2.83, 15.288], [1.792, 6.217, 12.069], [6.865, 10.38, 23.205], [10.463, 4.209, 19.362], [10.388, 0.127, 21.08], [6.85, 5.359, 21.034], [8.615, 2.542, 24.307], [8.46, 7.862, 18.752], [1.566, 2.985, 19.084], [6.869, 1.247, 24.68], [5.249, 8.125, 18.827], [3.33, 2.641, 20.811], [1.644, 6.808, 20.573], [7.26, 6.385, 17.158], [0.72, 3.666, 15.725], [0.699, 6.784, 15.415], [7.354, 4.411, 15.426], [8.926, 0.247, 18.877], [10.348, 9.299, 18.858], [3.541, 9.542, 19.076], [3.642, 6.843, 16.529], [7.234, 2.7, 20.249], [6.171, 8.782, 15.559], [0.875, 5.192, 13.86], [0.028, 1.266, 16.333], [8.454, 6.657, 17.951], [8.546, 5.499, 19.039], [6.915, 0.06, 13.615], [2.435, 8.358, 15.792], [6.171, 0.923, 16.062], [9.542, 3.406, 17.74], [6.687, 3.567, 17.266], [6.847, 7.896, 20.976], [10.37, 5.493, 10.643], [5.533, 5.616, 15.011], [9.993, 6.395, 15.989], [4.773, 3.124, 15.269], [5.081, 5.547, 19.064], [3.947, 9.251, 16.976]]}, "structure_after_r2SCAN": {"cell_angstrom": [10.5, 10.5, 30.0], "elements": "O O O O O O Si Si O Si Si O Si Si O O O Si O O O O O Si O Si O O O O O O Si O O Si Si Si O Si O O O O Si O O O Si O O Si Si Si O Si O O O Si O Si O O O Si O O O Si O O O Hf O Hf O O Hf O O O O O Hf Hf O O O O O O Hf O Hf O O O O Hf O O O O O O Hf Hf Hf Hf O O Hf O O O Hf Hf O O O Hf O O O Hf Hf Hf O Hf O O O Hf Hf O O Hf O O O O O Hf O O O Pa O Pa Pa O O O Pa O B O O Pa O O O O Pa O B O O O", "tags": "01001011010111000000111110000110010111011001010100001110001000111111111121122112221212221211211211112221111212112222212221212222212112111211211111111111111111111111111111", "positions_angstrom": [[6.141, 8.973, 7.564], [0.882, 3.924, 12.435], [9.391, 1.949, 9.324], [10.166, 5.298, 6.518], [0.57, 7.503, 10.004], [6.963, 2.756, 8.676], [8.366, 3.208, 9.514], [9.997, 10.749, 15.641], [1.742, 6.793, 5.746], [4.83, 8.82, 10.681], [8.683, 5.002, 7.124], [6.404, 2.081, 11.768], [6.253, 3.671, 12.164], [1.104, 10.399, 13.197], [5.403, 3.307, 6.719], [3.148, 7.397, 7.923], [1.824, 9.548, 8.247], [3.17, 6.574, 6.518], [3.683, 3.306, 8.696], [4.172, 9.455, 9.313], [2.245, 10.14, 14.336], [8.442, 10.514, 15.856], [8.401, 0.379, 11.381], [2.91, 3.92, 10.006], [5.487, 7.322, 10.411], [0.199, 6.823, 6.268], [8.494, 9.266, 6.84], [4.538, 7.1, 5.79], [6.724, 8.22, 5.269], [2.85, 2.792, 11.153], [2.473, 2.441, 13.903], [7.877, 6.436, 6.903], [0.592, 8.653, 8.834], [1.387, 4.432, 9.678], [10.077, 9.801, 9.317], [9.0, 0.407, 9.841], [2.232, 7.911, 12.32], [6.885, 0.513, 12.063], [7.638, 0.006, 9.078], [4.514, 4.574, 14.257], [7.265, 4.094, 13.353], [3.407, 5.007, 6.77], [8.854, 4.558, 8.697], [9.826, 6.025, 12.574], [5.357, 8.448, 6.207], [9.327, 6.046, 15.213], [4.016, 9.436, 6.549], [1.077, 9.057, 12.265], [8.147, 7.855, 6.058], [7.968, 3.675, 6.438], [6.979, 1.038, 6.731], [7.304, 10.127, 7.552], [10.003, 3.199, 16.351], [5.222, 5.727, 10.169], [5.125, 1.212, 18.898], [4.506, 4.257, 7.685], [0.11, 7.644, 7.67], [5.345, 5.358, 8.599], [5.858, 9.898, 11.36], [3.329, 9.028, 7.997], [9.567, 7.525, 5.29], [6.842, 2.643, 7.066], [6.292, 4.749, 10.92], [8.778, 3.849, 10.938], [3.717, 5.245, 10.519], [6.894, 10.542, 15.323], [4.773, 4.014, 12.773], [1.606, 6.076, 19.042], [2.952, 4.968, 14.466], [1.872, 2.578, 12.434], [3.586, 8.481, 11.679], [1.163, 1.141, 12.156], [10.387, 4.349, 24.711], [5.452, 7.96, 17.161], [1.71, 8.774, 18.729], [10.385, 11.039, 23.186], [5.136, 9.921, 22.898], [9.694, 7.196, 17.305], [5.19, 7.532, 20.609], [5.135, 7.199, 22.699], [5.136, 4.669, 22.889], [6.883, 4.35, 24.708], [3.356, 1.618, 16.911], [8.635, 9.924, 22.893], [5.249, 2.257, 20.618], [6.885, 5.788, 23.179], [10.388, 7.155, 24.651], [10.383, 1.906, 24.663], [10.221, 3.272, 20.649], [1.634, 9.919, 22.894], [3.386, 8.623, 20.677], [3.383, 6.074, 20.985], [1.634, 8.447, 24.283], [3.502, 0.824, 20.98], [3.294, 4.735, 19.25], [8.636, 4.674, 22.897], [5.145, 3.72, 19.146], [2.392, 7.532, 13.906], [10.426, 6.034, 21.054], [5.157, 2.516, 17.25], [5.143, 1.948, 22.702], [8.635, 7.202, 22.696], [3.382, 9.595, 24.713], [6.851, 1.002, 21.113], [10.344, 8.528, 20.567], [1.6, 0.82, 19.073], [2.651, 3.054, 15.832], [1.635, 3.2, 24.288], [8.476, 7.486, 20.664], [5.135, 8.448, 24.286], [0.365, 9.678, 16.516], [3.514, 4.199, 17.279], [10.387, 5.786, 23.18], [3.386, 7.153, 24.655], [1.64, 7.196, 22.697], [10.384, 9.596, 24.71], [3.385, 11.033, 23.185], [6.735, 5.035, 19.005], [6.884, 7.156, 24.654], [6.886, 9.597, 24.712], [8.636, 1.954, 22.702], [1.568, 2.198, 20.58], [1.637, 4.667, 22.893], [10.244, 10.61, 14.056], [3.386, 4.347, 24.71], [3.386, 5.785, 23.18], [8.634, 8.452, 24.281], [5.137, 3.202, 24.284], [3.388, 1.905, 24.654], [8.604, 1.911, 20.588], [1.631, 1.947, 22.705], [8.754, 3.27, 15.343], [1.744, 6.392, 11.927], [6.886, 11.04, 23.187], [10.488, 4.807, 19.376], [10.399, 0.732, 21.03], [6.791, 5.987, 20.923], [8.636, 3.201, 24.288], [8.391, 8.403, 18.746], [1.591, 3.578, 19.06], [6.89, 1.907, 24.662], [5.275, 8.854, 18.944], [3.359, 3.3, 20.768], [1.681, 7.421, 20.54], [7.242, 6.737, 17.285], [0.773, 4.001, 15.66], [0.884, 6.9, 15.775], [7.408, 4.856, 15.304], [8.929, 0.855, 18.873], [10.328, 9.916, 18.91], [3.526, 10.202, 19.078], [3.812, 7.204, 16.326], [7.357, 3.384, 20.077], [6.266, 9.1, 15.742], [0.972, 5.584, 13.935], [0.042, 1.659, 16.313], [8.456, 7.176, 18.004], [8.64, 6.038, 19.081], [6.904, 0.245, 13.668], [2.39, 8.622, 15.877], [6.205, 1.25, 16.126], [9.641, 3.912, 17.728], [6.687, 4.053, 17.131], [6.875, 8.512, 21.026], [10.414, 5.482, 10.714], [5.573, 5.736, 14.689], [10.068, 6.729, 16.133], [4.735, 3.315, 15.255], [5.08, 6.296, 18.866], [3.854, 9.566, 17.002]]}, "run_times": ["melt and quench of 2 cells with the learned potential PET-MAD, 64 runs (170 atoms): 2,174 to 5,826 s each on 4 vCPUs (AMD EPYC, Intel Xeon).", "r²SCAN relaxation, 128 runs (170 atoms): 224 to 2,794 s each on 16 vCPUs (AMD EPYC, Intel Xeon).", "HSE06 single point, 4 runs (170 atoms): 547 to 1,471 s each on 16 vCPUs (AMD EPYC, Intel Xeon)."]}